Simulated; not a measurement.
{"molecule": "SiF2I", "what": "The cross section and rate for the ionisation of difluoroiodosilyl radical by electrons, with its polarisability, in the gas", "formula": "F2ISi", "about": "Each species is calculated as one molecule in vacuum, in its lowest form found. Molecules are chosen to fill series, and some have never been made.", "series": ["The ions of MF2I, in the gas", "The ions of SiIX2, in the gas", "The ions of SiF2X, in the gas", "The ions of SiFₙI, in the gas", "The ions of SiF₃₋ₙIₙ, in the gas", "The ions of SiF2Iₙ, in the gas"], "method": {"structure": "The lowest form found of the neutral, a doublet, from starts that the learned potential OrbMol-v2 proposed. It was relaxed in ωB97X-D3(BJ), in PySCF.", "cross_section": "The binary-encounter-Bethe (BEB) model of Kim and Rudd (Phys. Rev. A 50, 3954), a formula with no fitted constant, on the binding and kinetic energies of Hartree–Fock orbitals from PySCF 2.15.1. Those are in def2-TZVP. The level with the largest share (83%) of the orbital that ωB97X-D3(BJ)'s ion lacks is moved to ωB97M-V's vertical ionisation energy, as is any that lies above that, and the others keep Hartree–Fock's energies, which are often too deep. The rates depend strongly on those levels, so they're rougher than the peak. It's the total over all the ions that a collision gives, but leaves out excitation followed by autoionisation. Orbitals of like energies are listed together. Atoms beyond Ne have that basis uncontracted, and SBKJC core potentials, after Huo and Kim (Chem. Phys. Lett. 319, 576). Ionisation from those cores is left out.", "on_G₀W₀'s_levels": "The same sum, on ωB97X-D3(BJ)'s orbitals in that basis, with their binding energies from PySCF's G₀W₀ (density-fitted, by analytic continuation), and with no level moved. Each estimates a band of the photoelectron spectrum, without spin–orbit coupling, though beyond about 20 eV a real band often breaks up into satellites. Levels that DFT puts deeper than 40 eV only keep DFT's energies, and are marked so. A level's make-up is Löwdin's, in the free atoms' orbitals. Each spin has levels of its own, which only roughly stand for the ion's multiplets.", "dipole_and_polarisability": "ωB97M-V without its VV10 term, in PySCF, with all electrons in x2c-TZVPPall and diffuse functions. The polarisability is the electronic part alone, from the dipole in small static fields."}, "checks_against_measurements": ["On 13 measured peak cross sections of main-group molecules (etchants, CO2 and halides of Si, Ga, Ge and Sn), BEB on Hartree–Fock's levels is off by a mean of 1.54 Å² (20.6%), and it misses the limits that were set beforehand (20% in values, 50% in their differences, and 85% of those with the right sign). Its mean signed error is -9.8%, and its largest is 3.71 Å². Its differences between related molecules are 38% off, and 10 of the 11 that are clearly not zero have the right sign. On those 13, BEB on G₀W₀'s levels is off by 22.7%, and misses the limits too. On 7 more (alcohols, oxides of nitrogen and C2H2), which are too few to judge, the two are off by 12.5% and 20.6%, or 16.1% and 19.5% with a rough value for SiMe4.", "The rates, and the cross sections away from the peak, aren't checked.", "On 240 measured photoelectron bands up to 20 eV, of 50 small closed-shell molecules with no metal (matched in order), G₀W₀ is off by a mean of 0.24 eV (1.6%) and at most 1.0 eV, which passes the limit of 3% that was set beforehand. On 58 measured first bands of closed shells, many with heavy atoms, G₀W₀ is off by a mean of 0.15 eV (1.3%) and at most 0.5 eV, which passes the limit of 3% that was set beforehand. Radicals' aren't checked.", "On 16 measured polarisabilities (of hydrides, halides, three metallocenes and OsO4), ωB97M-V is off by a mean of 0.31 Å³ (3.6%), which passes the limit of 6% that was set beforehand, as do its trends. It had no case like this one, so this counts as unchecked."], "vertical_ionisation_energy_eV": {"ωB97M-V": 9.16, "PBE0-D3(BJ)": 9.34, "r²SCAN-D4": 9.33, "B2GP-PLYP-D3(BJ)": 9.23, "CCSD(T)": 9.19}, "Hartree–Fock_orbitals_[binding_eV,kinetic_eV,electrons]": [[10.2, 20.1, 1, "moved to the ionisation energy"], [10.9, 13.8, 3], [11.4, 16.4, 1], [13.6, 21.8, 1], [14.8, 26.0, 1], [18.2, 85.3, 3], [18.8, 80.1, 2], [19.4, 75.3, 3], [20.1, 79.8, 2], [21.6, 68.1, 1], [22.1, 65.0, 1], [25.3, 11.9, 2], [44.0, 102.6, 4], [716.1, 1013.4, 4]], "BEB_cross_section_Å²": {"10 eV": 0.0884, "12 eV": 0.601, "15 eV": 1.83, "20 eV": 3.64, "30 eV": 6.38, "50 eV": 8.51, "70 eV": 8.94, "100 eV": 8.68, "200 eV": 6.95, "500 eV": 4.16, "1000 eV": 2.55}, "its_peak": {"eV": 72, "Å²": 8.94}, "BEB_rate_coefficient_for_Maxwellian_electrons_m³_per_s": {"kT = 2 eV": {"value": 3.1e-16, "with_the_methods'_highest_and_lowest_ionisation_energies": [2.9e-16, 3.1e-16]}, "kT = 3 eV": {"value": 2.3e-15, "with_the_methods'_highest_and_lowest_ionisation_energies": [2.2e-15, 2.3e-15]}, "kT = 5 eV": {"value": 1.4e-14, "with_the_methods'_highest_and_lowest_ionisation_energies": [1.4e-14, 1.4e-14]}, "kT = 10 eV": {"value": 6.6e-14, "with_the_methods'_highest_and_lowest_ionisation_energies": [6.6e-14, 6.6e-14]}}, "on_G₀W₀'s_levels": {"G₀W₀_levels_[binding_eV,kinetic_eV,electrons,make-up]": [[9.5, 25.3, 1, "33% I 5p, 28% Si 3p"], [10.7, 14.9, 3, "94% I 5p"], [10.9, 16.3, 1, "86% I 5p"], [13.1, 29.3, 1, "55% I 5p"], [13.8, 33.9, 1, "46% I 5p, 25% F 2p"], [16.0, 86.2, 3, "97% F 2p"], [16.3, 84.1, 1, "98% F 2p"], [17.0, 72.3, 3, "86% F 2p"], [17.2, 71.9, 1, "87% F 2p"], [18.0, 81.1, 2, "92% F 2p"], [19.6, 64.8, 2, "71% F 2p"], [22.1, 11.2, 2, "81% I 5s"], [37.9, 102.8, 4, "86% F 2s"], [674.4, 1012.9, 4, "100% F 1s", "DFT's"]], "BEB_cross_section_Å²": {"10 eV": 0.0377, "12 eV": 0.612, "15 eV": 1.87, "20 eV": 3.94, "30 eV": 7.01, "50 eV": 9.34, "70 eV": 9.81, "100 eV": 9.53, "200 eV": 7.64, "500 eV": 4.56, "1000 eV": 2.79}, "its_peak": {"eV": 72, "Å²": 9.81}, "BEB_rate_coefficient_for_Maxwellian_electrons_m³_per_s": {"kT = 2 eV": 3e-16, "kT = 3 eV": 2.4e-15, "kT = 5 eV": 1.5e-14, "kT = 10 eV": 7.2e-14}, "agreement": "Its first level, at 9.55 eV, is 3% above ωB97M-V's vertical ionisation energy without its spin–orbit shift. Its peak is 10% above that on Hartree–Fock's levels, and its rate at kT = 3 eV is 3% above theirs."}, "in_ωB97M-V": {"dipole_moment_D": 1.1, "mean_polarisability_Å³": 9.32}, "atoms_in_ωB97X-D3(BJ)_Å": "Si 0.000 0.000 0.000; F 1.300 0.817 0.424; F -0.743 0.886 -1.096; I 0.660 -2.107 -0.985", "run_times": ["ωB97X-D3(BJ) relaxations of a neutral species, with its vibrations, and its single points in four functionals and with spin–orbit coupling, and its ions at that structure, its Hartree–Fock orbitals and its dipole in small fields, in PySCF (4 atoms): 278 s on 4 vCPUs (AMD EPYC).", "ωB97X-D3(BJ) single points of a neutral and its cation, with the neutral's Hartree–Fock orbitals and G0W0 levels, in PySCF (4 atoms): 36 s on 4 vCPUs (AMD EPYC)."]}